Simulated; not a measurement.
{"formula": "La6PdZn2", "space_group": "P-62m", "property": "plasma frequency and Fermi velocity", "method": {"name": "r²SCAN", "program": "The DFT code and BoltzTraP2 26.3.1", "known_error": "In our tests on 28 metals, its plasma frequencies missed the measured ones by 13% in the median and were mostly too high, most of all in the magnets Fe and FeSn, at 1.7 and 2.6 times the measured."}, "notes": ["BoltzTraP2 interpolated the bands from 1152 irreducible k-points. The sums over the Fermi surface are at 300 K, without spin–orbit coupling. The plasma frequency is Drude's, unscreened. All electrons are taken to have one mean free path λ, which isn't calculated. Correlations that make electrons heavier are left out.", "These are the figures of the magnetic order that is given, and can change much with that order."], "caution": "The crystal's structure or ground state is in some doubt; see the notes after the results.", "structure": {"cell": {"a": 8.862, "c": 3.873}, "sites": [["La", "3f", 0.4079, 0, 0], ["La", "3g", 0.7435, 0, 0.5], ["Pd", "1a", 0, 0, 0], ["Zn", "2d", "1/3", "2/3", 0.5]], "relaxed_in": "r²SCAN", "starting_structure": "a calculated one from the Alexandria database"}, "values": {"plasma_frequency_eV": 2.35, "rms_fermi_velocity_1e5_m_per_s": 2.55, "resistivity_times_mean_free_path_1e-16_ohm_m2": 24.8, "lowest_plasma_frequency_eV": 2.0, "highest_plasma_frequency_eV": 2.94, "resistivity_times_mean_free_path_along_best_axis_1e-16_ohm_m2": 15.6, "resistivity_times_mean_free_path_along_worst_axis_1e-16_ohm_m2": 35.0, "spin_polarisation_of_current_percent": 9}, "ground_state": {"method": "r²SCAN", "program": "dft", "energy_above_hull_meV_per_atom": 52, "magnetic_order": "ferromagnetic", "kind_of_order_is_decided_in_this_method": false}, "notes_on_the_results": {"notes": ["The plasma frequency is 2.00 eV in the ab plane and 2.94 along c, with a root mean square of 2.35.", "The resistivity times λ is 35.0 × 10⁻¹⁶ Ω m² in the ab plane and 15.6 along c, with a harmonic mean of 24.8.", "The mean plasma frequency is 1.73 eV for the majority spin and 1.59 eV for the minority spin, which add in squares. In these sums the two spins have 0.48 and 0.48 states per eV and atom, with root-mean-square velocities of 2.66 and 2.43 × 10⁵ m/s. With one relaxation time, the current's spin polarisation is 9%, in favour of the majority spin.", "The remaining notes are on the crystal's structure and ground state.", "The magnetic order is undecided, since the lowest states are too close to rank with confidence. DFT often gives a metal weak moments that the real one lacks, so this one's may not be real."]}, "run_times": {"this_property": ["r²SCAN single point with band energies, 10 runs (9 atoms, 468 k-points, spin-polarised): from 63 s (bands at 42 k-points) to 2.4 min (bands at 576 k-points) on 16 vCPUs (AMD EPYC), summing to 18 min.", "BoltzTraP2, band interpolation and Boltzmann transport, 5 runs (9 atoms, 18 bands): from 5 s (42 irreducible k-points) to 22 s (1,152 irreducible k-points) on 4 vCPUs (AMD EPYC), summing to 50 s.", "Together these used 4.8 vCPU-hours."]}}